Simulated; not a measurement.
{"formula": "LiVO(PO4)", "space_group": "Pnma", "property": "effective masses", "method": {"name": "r²SCAN+U without spin–orbit coupling or phonons, as the bare bands' conductivity masses, averaged over each edge's carriers at 300 K", "program": "The DFT code and BoltzTraP2 26.3.1"}, "notes": ["A carrier's mass is the harmonic mean over directions.", "The distance to the next band is the least at one k-point, among the states within 0.1 eV of the edge.", "The moments are held in their order, which a real crystal may have lost at 300 K. Another order, even of nearly the same energy, can halve or double a heavy mass.", "Values are capped at 50 mₑ. A heavier mass is only rough, and the interpolation's noise can make it far too light.", "These masses can depend strongly on the U, and with the same U two codes differed by a quarter in one of our tests. Real carriers in such a crystal may hop as small polarons, which are left out.", "Coordinates of k are in the reciprocal axes of the conventional cell.", "The remaining notes are on the crystal's structure and ground state.", "r²SCAN+U can choose the wrong magnetic order, or give one to a crystal that really has none.", "A U can give moments to a compound with one d electron that really has none, as it does the metal SrVO₃, and VO₂, whose ions really pair."], "caution": "Some of these results are doubtful; see the notes after them.", "values": {"electron_mass_mₑ": 2.4, "electron_masses_by_direction_mₑ": {"along b": 1.5, "along a": 1.9, "along c": "over 50"}, "electron_density_of_states_mass_mₑ": 3.4, "effective_density_of_conduction_states_at_300_K_per_cm3": 1.6e+20, "conduction_bottom_at": "zone-boundary point k = (0, 0.5, 0.5)", "distance_to_the_next_conduction_band_of_its_spin_eV": 0.13, "hole_mass_mₑ": 27, "hole_masses_by_direction_mₑ": {"along b": 13, "along a": "over 50", "along c": "over 50"}, "hole_density_of_states_mass_mₑ": 23, "effective_density_of_valence_states_at_300_K_per_cm3": 2.9e+21, "valence_top_at": "zone-boundary point k = (0, 0, 0.5)", "distance_to_the_next_valence_band_of_its_spin_eV": 0.0}, "structure": {"cell": {"a": 7.374, "b": 6.297, "c": 7.215}, "sites": [["Li", "4a", 0, 0, 0], ["V", "4c", 0.1716, 0.25, 0.2792], ["P", "4c", 0.3744, 0.25, 0.8742], ["O", "4c", 0.0467, 0.25, 0.5097], ["O", "4c", 0.2035, 0.25, -0.0012], ["O", "4c", 0.3864, 0.25, 0.3413], ["O", "8d", 0.1286, 0.5555, 0.245]], "relaxed_in": "r²SCAN+U (U = 1 eV on V)", "starting_structure": "a calculated one from the Materials Project"}, "ground_state": {"method": "r²SCAN+U", "program": "dft", "energy_above_hull_meV_per_atom": 0, "magnetic_order": "antiferromagnetic"}, "notes_on_the_results": {"notes": ["Electrons, whose edge lies at the zone-boundary point k = (0, 0.5, 0.5): 1.47 mₑ along b, 1.88 along a and 68 along c, with a harmonic mean of 2.44. Their density-of-states mass, with all bands and valleys, is 3.41 mₑ. At the edge's own wavevector, the next band of its spin lies 0.23 eV higher. Among the states within 0.1 eV of the edge, that vertical distance falls to about 0.13 eV.", "Holes, whose edge lies at the zone-boundary point k = (0, 0, 0.5): 13.0 mₑ along b, 53 along a and 74 along c, with a harmonic mean of 27.5. Their density-of-states mass, with all bands and valleys, is 23.5 mₑ. At the edge's own wavevector, the next band of its spin lies 0.01 eV lower. Among the states within 0.1 eV of the edge, that vertical distance falls to zero.", "The gap of these bands, 1.78 eV, is well under HSE06's, 3.40, but HSE06 can overstate the gaps of such compounds, so either may be the nearer."], "on_the_method": {"known_error": "We have no test on magnets or on bands as narrow as its holes', whose masses depend strongly on the functional and the U, and whose real carriers often hop as small polarons."}}, "run_times": {"this_property": ["r²SCAN+U single point with band energies, 6 runs (32 atoms, 120 k-points, spin-polarised): from 30 s (bands at 1 k-point) to 2.7 min (bands at 320 k-points) on 16 vCPUs (AMD EPYC), summing to 10 min.", "BoltzTraP2, band interpolation and Boltzmann transport (32 atoms, 12 bands, 414 irreducible k-points): 4 s on 4 vCPUs (AMD EPYC).", "Together these used 2.7 vCPU-hours."]}}